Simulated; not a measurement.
{"formula": "CaTiN2", "space_group": "Pmmn", "property": "large polarons", "method": {"name": "r²SCAN, by Fröhlich's model and Feynman's solution of it, from the band masses, the Born charges and the vibrations at Γ", "program": "dft", "known_error": "In our tests on six simple semiconductors and halides, the electrons' coupling lay within 20% of the value that follows from measurements in five (listed by Devreese, arXiv:cond-mat/0004497) and was half of it in CuCl (whose measured phonon we took from memory), and holes, edges of d or f bands and compounds of Pb, Bi or Po weren't tested."}, "notes": ["Masses are in electron masses, at the polar phonons' energy from each band edge, and α is the Fröhlich coupling. The model leaves out short-range forces, which can trap a carrier whatever its α."], "caution": "Some of these results are doubtful; see the notes after them.", "values": {"electron_frohlich_coupling": 1.01, "electron_polaron_binding_meV": 68, "electron_polaron_mass_m_e": 0.5, "hole_frohlich_coupling": 1.18, "hole_polaron_binding_meV": 79, "hole_polaron_mass_m_e": 0.76, "mean_longitudinal_polar_phonon_meV": 66}, "structure": {"origin_choice": 2, "cell": {"a": 3.633, "b": 3.905, "c": 7.53}, "sites": [["Ca", "2a", 0.25, 0.25, 0.1503], ["Ti", "2a", 0.25, 0.25, 0.5926], ["N", "2a", 0.25, 0.25, 0.8362], ["N", "2b", 0.25, 0.75, 0.5248]], "relaxed_in": "r²SCAN", "starting_structure": "a measured one from the Crystallography Open Database"}, "ground_state": {"method": "r²SCAN", "program": "dft", "energy_above_hull_meV_per_atom": 0, "magnetic_order": "none"}, "notes_on_the_results": {"notes": ["ε∞ is 7.52 and ε₀ is 29.1, and 1/ε∞ − 1/ε₀, as a mean over directions, is 0.0975. The longitudinal polar modes that screen most lie between 21 and 105 meV. One mean stands for them only roughly.", "Electrons, at Γ: the conductivity mass is 0.37, and α uses ⟨√m⟩² = 0.50. Summed over the polar modes, α is 1.01, and with a mean phonon of 66 meV the length √(ħ/2mω) is 10.8 Å. The polaron is bound by 67.7 meV, and its mass is 0.50. With the band's anisotropy, the coupling is taken to add to the polaron's mass as α = 1.53 would in a round band. By direction and band, the masses run from about 0.21 to 8.6 or more, so one mass stands for them only roughly.", "Holes, at Γ: the conductivity mass is 0.60, and α uses ⟨√m⟩² = 0.65. Summed over the polar modes, α is 1.18, and with a mean phonon of 66 meV the length √(ħ/2mω) is 9.4 Å. The polaron is bound by 78.6 meV, and its mass is 0.76. By direction and band, the masses run from about 0.39 to 1.3 or more, so one mass stands for them only roughly.", "With so narrow a calculated gap, ε∞ and a light band's mass can be far off, and the polarons' values with them.", "The remaining notes are on the crystal's structure and ground state.", "At its size, the gap in r²SCAN is typically 20 to 40% too narrow, by our tests, and can be under half the real one."]}, "run_times": {"this_property": ["r²SCAN DFPT Γ-point phonons, permittivity and Born charges with their ground state (8 atoms, 216 k-points, 1,000-point k-mesh for the density and further k-points of its own for the field's response): 55 s on 16 vCPUs (AMD EPYC).", "r²SCAN single point with band energies, 2 runs (8 atoms, 100 k-points): 6 s (bands at 10 k-points) and 8 s (bands at 56 k-points) on 4 vCPUs (AMD EPYC).", "Together these used 16 vCPU-minutes."]}}